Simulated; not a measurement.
{"formula": "TiO2", "space_group": "P3_121", "property": "spin–orbit splittings at the band edges", "method": {"name": "r²SCAN with spin–orbit coupling", "program": "dft", "known_error": "In our tests on 11 semiconductors with no atom heavier than tellurium, r²SCAN's split-off energies were typically 5% under the measured ones (in Carrier and Wei, arXiv:cond-mat/0403409), while its gaps are usually too narrow, and its spin splittings have had only one test against measurement (Sakano et al., arXiv:1205.3005)."}, "notes": ["The bands, and so the gap, were made self-consistent with spin–orbit coupling, with no atom moved.", "The remaining notes are on the crystal's structure and ground state.", "In a wide-gap oxide of Ti, V, Nb, Ta, Mo or W, the gap in r²SCAN is typically 0 to 15% below the measured edge of absorption, by our tests."], "caution": "The crystal's structure or ground state is in some doubt; see the notes after the results.", "structure": {"cell": {"a": 5.554, "c": 6.05}, "sites": [["Ti", "3a", 0.4653, 0, "1/3"], ["O", "6c", 0.1454, 0.7268, 0.4518]], "relaxed_in": "r²SCAN", "starting_structure": "a calculated one from the Alexandria database"}, "values": {"r²SCAN_gap_without_the_coupling_eV": 4.06, "r²SCAN_gap_with_the_coupling_eV": 4.05, "valence_top_at": "A", "conduction_bottom_at": "A", "valence_spin_splitting_meV": 0, "valence_spin_splitting_coefficient_α_eV_Å": "under 0.05", "conduction_spin_splitting_meV": 0, "conduction_spin_splitting_coefficient_α_eV_Å": "under 0.05"}, "measured": ["Measured on TiO2 (phase not stated): band gap 3.05 eV (at T above 800 K).", "Measured on TiO2 (tetragonal): band gap 3.1 eV.", "Measured on TiO2 (anatase, I41/amd): band gap 3.3 eV (powder, UV-vis diffuse reflectance)."], "ground_state": {"method": "r²SCAN", "program": "dft", "energy_above_hull_meV_per_atom": 135, "magnetic_order": "none"}, "notes_on_the_results": {"notes": ["Without the coupling, the valence edge at A has three levels within 50 meV. With it, the second pair of levels there lies 46 meV lower than the first, and the third 57 meV lower. The closest fit to one threefold level has a split-off energy of 15 meV. That doesn't count as a value, since unrelated levels can fit so small an energy by chance.", "Without the coupling, the conduction edge isn't a threefold level that lies clear of the other bands, so it gets no split-off energy.", "Spins at the valence edge: the band's two branches lie within 1 meV of each other. Near A they have no splitting that is linear in k, or one with a coefficient under 0.05 eV Å. The fit gives about 0.022, which is too small to be resolved here.", "Spins at the conduction edge: the band's two branches lie within 1 meV of each other. Near A they have no splitting that is linear in k, or one with a coefficient under 0.05 eV Å. The fit gives about 0.041, which is too small to be resolved here.", "The remaining notes are on the crystal's structure and ground state.", "The crystal's relaxation moved far from the starting structure.", "The crystal lies 135 meV per atom above another structure of this formula, a measured one (COD 7206075) in space group I4_1/amd.", "Another structure of this formula, a measured one (COD 9001681) in space group P4_2/mnm, lies 121 meV per atom below the crystal."]}, "run_times": {"this_property": ["r²SCAN+SOC single point with band energies (9 atoms, 4×4×4 k-mesh, with a search for the band edges over many further k-points): 14 s on 16 vCPUs (AMD EPYC)."]}}